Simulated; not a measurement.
{"formula": "RbBS3", "space_group": "P2_1/c", "property": "point defect", "of": {"defect": "P on S's site", "site": ["S", "4e", 0.4337, 0.6772, 0.6689]}, "method": {"name": "r²SCAN supercell at one k-point, searched from several starting structures in PBEsol, corrected for its size, and set against HSE06's band edges", "program": "VASP 6.6.1, with our DFT code for the band edges and the permittivity, and pydefect 0.10.1 for the correction", "known_error": "Twenty-four acceptors' levels were 0.26 eV from measured ones on average, and mostly too deep; formation energies were 0.5 eV off for Schottky and Frenkel pairs, nearly all in halides, and a like calculation of neutral oxygen vacancies was 0.8 eV off."}, "notes": ["The remaining notes are on the crystal's structure and ground state.", "The gap in r²SCAN is typically 20 to 30% too narrow, by our tests."], "caution": "Some of these results are doubtful; see the notes after them.", "structure": {"cell": {"a": 7.128, "b": 11.925, "c": 5.83, "beta": 105.04}, "sites": [["Rb", "4e", 0.2412, 0.0802, 0.2976], ["B", "4e", 0.2084, 0.7317, 0.1839], ["S", "4e", 0.0557, 0.6962, 0.8731], ["S", "4e", 0.31, 0.5972, 0.348], ["S", "4e", 0.4337, 0.6772, 0.6689]], "relaxed_in": "r²SCAN", "starting_structure": "a measured one from the Crystallography Open Database"}, "values": {"host_band_gap_eV": 3.47, "stable_charges": [1, 0, -1], "transition_levels": [{"charges": "+1/0", "above_valence_band_eV": 0.86, "below_conduction_band_eV": 2.61}, {"charges": "0/-1", "above_valence_band_eV": 1.3, "below_conduction_band_eV": 2.17}], "formation_energy_with_fermi_level_at_valence_band_top_eV": {"+1": 1.35, "0": 2.21, "-1": 3.51}, "formation_energy_with_fermi_level_in_mid_gap_eV": 1.77, "growth_for_these_energies": {"favours_the_defect": "most", "chemical_potentials_from_elements_at_0_K_eV": {"P": -1.22, "S": -0.12}, "in_equilibrium_with": ["solid Rb₂B₄S₇ (structure by analogy)", "solid Rb₄P₂S₉ (structure by analogy)", "solid Rb₃PS₄ from the Materials Project"]}, "unpaired_electrons": {"+1": 0, "0": 1, "-1": 0}, "capture_of_a_carrier": {"charge_before": 0, "captures": "electron", "zero_phonon_line_eV": 2.17, "relaxation_energy_eV": 1.25, "mean_phonon_energy_meV": 26, "huang_rhys_factor": 49.0, "classical_barrier_to_nonradiative_capture_eV": 0.17, "emission_peak_if_radiative_eV": 0.92, "emission_width_at_300_K_eV": 0.62}}, "ground_state": {"method": "r²SCAN", "program": "our DFT code", "energy_above_hull_meV_per_atom": 0, "magnetic_order": "none"}, "notes_on_the_results": {"notes": ["Charges from +1 to −1 were calculated, in a supercell of 60 atoms whose images lie 10.3 Å apart. There, at one mean-value k-point, away from Γ, VASP relaxed eleven defect structures with PBEsol, and then, with r²SCAN, the best at each charge that the defect held. A relaxation stops, often at its first step in the second functional, once it is predicted to gain under 4 meV more in the first or 8 meV in the second, and that gain is counted. One that runs out of steps may have up to 50 meV left. The size correction (after Kumagai and Oba) uses a static permittivity of 5.9 to 9.0 by axis. Of three sites it is on the one that is lowest at a charge of −1, by 0.63 and 1.41 eV in PBEsol. Its other charges were started only there, and on another site its levels may differ.", "Aligned by the mean electrostatic potential, HSE06's valence-band top lies 0.46 eV below r²SCAN's, and its conduction-band bottom 0.32 eV above r²SCAN's, whose gap is 2.69 eV with the supercell's settings. Unless it is said below, a deep level stays put while those edges move, so its depth changes by that edge's shift.", "At a charge of −1, it has 1 B at 1.99 Å and 2 S at 2.13 to 2.17 Å, where S had 1 B at 1.96 Å and 1 S at 2.08 Å, and lies 0.4 Å off the site, and one S atom has moved 0.9 Å towards the defect's site. At a charge of 0, with one unpaired electron and 61% of the atoms' spin on one P, it has 1 B at 1.97 Å and 1 S at 2.08 Å, where S had 1 B at 1.96 Å and 1 S at 2.08 Å. At a charge of +1, it has 1 B at 1.94 Å and 2 S at 2.08 to 2.28 Å, where S had 1 B at 1.96 Å and 1 S at 2.08 Å, and lies 0.6 Å off the site.", "At a charge of 0 the defect can capture an electron from the conduction-band bottom, which frees 2.17 eV. The atoms then move, by 7.9 amu^½ Å in mass-weighted distance, and give 1.25 eV to phonons, so the emission peaks at 0.92 eV. Of that relaxation, 0.32 eV is the correction for the cell's size, mostly for the ions' polarisation beyond it. The motion and its forces are only those within the cell. By the forces that set off that motion, the phonons' mean energy is 26 meV, and so the Huang–Rhys factor is 49. That makes the band 0.42 eV wide at half its height in the cold, and 0.62 eV at 300 K. The two states' parabolas cross 0.17 eV up, which is the classical barrier to capture without light. Any error in HSE06's gap passes into these energies. Stiff modes rule the phonons' mean energy, so the Huang–Rhys factor is a lower bound. The electron is taken from its band's edge, though by this method it first traps itself in this crystal, by 1.38 eV, which would lower the zero-phonon line by as much. In our tests in GaN, this method's emission peaks were 0.15 to 0.9 eV too low.", "Only the nearest neighbours are listed, so longer bonds may be left out. HSE06 often makes so wide a gap too narrow, by a few tenths of an eV or, in the widest, by over 2 eV, so levels may lie further from one edge or both than is given, and one just inside the true gap may be missed. The edges' error also passes into the formation energies of charged states, and of those with a shallow or localised carrier."]}, "run_times": {"this_property": ["Our DFT code, r²SCAN single point (20 atoms, 24 k-points): 10 s on 4 vCPUs (Intel Xeon).", "Our DFT code, HSE06 single point with band energies (20 atoms, 24 k-points, bands at 4 k-points): 93 s on 32 vCPUs (AMD EPYC).", "Our DFT code, r²SCAN single point with band energies (20 atoms, 40 k-points, bands at 4 k-points): 23 s on 4 vCPUs (AMD EPYC).", "Our DFT code, r²SCAN DFPT Γ-point phonons, permittivity and Born charges with their ground state (20 atoms, 40 k-points, further k-points of its own for the field's response): 43 s on 16 vCPUs (AMD EPYC).", "pydefect, finite-size charge corrections, 12 runs: 2 to 4 s each on 4 vCPUs, summing to 27 s.", "Its runs, timed or not, include those on the perfect crystal, and any on an element, but not those behind its hull of competing phases."]}}